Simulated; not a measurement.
{"formula": "SrLa2S2F4", "space_group": "I4/mmm", "property": "Seebeck coefficient against doping and temperature", "of": {"carriers": "electrons"}, "method": {"name": "Boltzmann equation at a constant relaxation time, on r²SCAN's bands with spin–orbit coupling", "program": "The DFT code and BoltzTraP2 26.3.1", "known_error": "In our only tests with gaps over 1 eV in r²SCAN, on three oxides and TiCoSb, whose gaps reach 2.2 eV, it fell short of all 14 measured coefficients, typically by a third. Our checks add no k-points between the lines that a note describes, so a value can occasionally be off by several times what they show, above all where many bands cross near an edge, as in a supercell."}, "notes": ["Each mass is that of one parabolic band with as many electrons and the same conductivity or Seebeck coefficient.", "While one sign of carrier conducts, the coefficient depends on how the relaxation time changes with energy, and not on its length. The second set of values has scattering in proportion to the density of states, which in doped crystals missed measurements by more, nearly always falling short, and sometimes had the wrong sign.", "The highest power factor is sought among the dopings of 10¹⁷ to 10²¹ per cm³ that give the coefficient the carriers' own sign, and leave the Fermi level within 0.5 eV of the gap.", "Doping only moves the Fermi level in the static crystal's bands, which is crude at 10²¹ per cm³. Phonon drag and polarons are left out, and whether the crystal can be so doped or so heated isn't calculated.", "The remaining notes are on the crystal's structure and ground state.", "The gap in r²SCAN is typically 20 to 30% too narrow, by our tests."], "caution": "Some of these results are doubtful; see the notes after them.", "values": {"net_doping_per_cm3": [1e+18, 1e+19, 1e+20, 1e+21], "seebeck_coefficient_microvolt_per_K": {"300 K": [-465, -271, -104, null], "600 K": [-549, -351, -162, null], "900 K": [-591, -393, -198, -39]}, "seebeck_coefficient_with_scattering_by_density_of_states_microvolt_per_K": {"300 K": [-412, -221, -83, null], "600 K": [-513, -317, -142, null], "900 K": [-564, -367, -179, -17]}, "seebeck_coefficient_by_axis_microvolt_per_K": {"a": {"300 K": [-468, -274, -106, null], "600 K": [-552, -354, -164, null], "900 K": [-593, -395, -200, -39]}, "c": {"300 K": [-420, -224, -39, null], "600 K": [-479, -280, -85, null], "900 K": [-512, -314, -115, 10]}}, "conductivity_over_relaxation_time_1e18_per_ohm_m_s": {"300 K": [0.046, 0.45, 4.3, null], "600 K": [0.043, 0.43, 4.1, null], "900 K": [0.041, 0.41, 4.0, 30]}, "conductivity_over_relaxation_time_by_axis_1e18_per_ohm_m_s": {"a": {"300 K": [0.064, 0.64, 6.2, null], "600 K": [0.062, 0.62, 6.0, null], "900 K": [0.059, 0.59, 5.8, 45]}, "c": {"300 K": [0.0084, 0.079, 0.44, null], "600 K": [0.0049, 0.047, 0.32, null], "900 K": [0.0033, 0.032, 0.24, 0.33]}}, "fermi_level_above_the_conduction_band_bottom_eV": {"300 K": [-0.07, -0.01, 0.09, null], "600 K": [-0.2, -0.08, 0.07, null], "900 K": [-0.35, -0.17, 0.03, 0.5]}, "conductivity_mass_in_electron_masses": {"300 K": [0.62, 0.62, 0.66, null], "600 K": [0.66, 0.66, 0.68, null], "900 K": [0.69, 0.69, 0.71, 0.93]}, "seebeck_mass_in_electron_masses": {"300 K": [0.8, 0.81, 0.81, null], "600 K": [0.77, 0.77, 0.74, null], "900 K": [0.71, 0.71, 0.68, 0.43]}, "highest_power_factor_over_relaxation_time_1e10_W_per_m_K2_s": {"300 K": 4.9, "600 K": 11, "900 K": 16}, "doping_at_that_power_factor_per_cm3": {"300 K": 6e+19, "600 K": 1e+20, "900 K": 1e+20}, "seebeck_coefficient_at_that_power_factor_microvolt_per_K": {"300 K": -141, "600 K": -162, "900 K": -167}, "gap_of_these_bands_eV": 2.18}, "structure": {"cell": {"a": 4.062, "c": 19.747}, "sites": [["Sr", "2a", 0, 0, 0], ["La", "4e", 0, 0, 0.345], ["S", "4e", 0, 0, 0.1966], ["F", "8g", 0, 0.5, 0.0726]], "relaxed_in": "r²SCAN", "starting_structure": "a calculated one, made by putting other elements into a structure from the Materials Project or the Crystallography Open Database and relaxing it with the learned potential PET-OMat"}, "ground_state": {"method": "r²SCAN", "program": "dft", "energy_above_hull_meV_per_atom": 1, "magnetic_order": "none"}, "notes_on_the_results": {"notes": ["The bands have a gap of 2.18 eV, against a gap of 2.23 eV without spin–orbit coupling. r²SCAN puts empty f bands too low and filled ones too high, so these results would be unreliable if the narrow f bands of La lay near a band edge, which this calculation doesn't tell.", "Within 0.3 eV of their bottom, the conduction bands have minima at the zone-boundary point k = (0, 0, 1) (one valley). Here k is in the reciprocal axes of the conventional cell. Valleys with a barrier of under 15 meV between them count as one. Where two bands cross, the interpolation can make the crossing look like a valley.", "The sums count the calculated bands' states within 1.2 eV of the band edges, with BoltzTraP2's limit on the Fermi function's argument (fd._FD_XMAX) set to 60. For the second set, our script finds the mean squared velocity at each energy in bins of 0.005 meV, on up to eight randomly shifted k-meshes.", "BoltzTraP2 interpolated the bands from 276 k-points that symmetry leaves distinct, and misses further points near the edges by about 1 meV. The crystal's lattice planes lie up to 9.9 Å apart, so each k-point near a band edge was put on a line of 12 across the zone, at right angles to those planes. As a check, the sums were repeated with lines of half as many, and with a Fourier series that is smoother from one line to the next, each time with other random shifts. That changes the given tables of Seebeck coefficients and conductivities by 1% or less, with a coefficient's size taken as at least 86 μV/K and at most 500.", "A null Seebeck coefficient at one doping is where the Fermi level would lie over 0.5 eV beyond the gap, which wasn't calculated.", "The values without an axis are for grains of all orientations side by side. It can conduct under 5% as well along c as it does at best, so the coefficient there is of little use."]}, "run_times": {"this_property": ["r²SCAN+SOC single point with band energies, 3 runs (9 atoms, 64 k-points): from 11 s (bands at 30 k-points) to 19 s (bands at 90 k-points) on 16 vCPUs (AMD EPYC), summing to 42 s.", "r²SCAN+SOC single point with band energies (9 atoms, 64 k-points, bands at 147 k-points): 2.2 min on 4 vCPUs (Intel Xeon).", "BoltzTraP2, band interpolation and Boltzmann transport, 3 runs (9 atoms, 6 bands): from 7 s to 10 s (both of those: 276 irreducible k-points) on 4 vCPUs (AMD EPYC), summing to 25 s.", "BoltzTraP2, band interpolation and search for valleys (9 atoms, 6 bands, 135 irreducible k-points): 4 s on 4 vCPUs (Intel Xeon).", "Together these used 22 vCPU-minutes."]}}